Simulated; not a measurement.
{"formula": "Pb2ZrTiO6", "space_group": "I4mm", "property": "quasiparticle band gap", "method": {"name": "G₀W₀ from r²SCAN with the DFT code's correction for the incomplete basis, without phonons or spin–orbit coupling, but for the values that name the coupling", "program": "The DFT code, with the basis correction from", "known_error": "In our tests on 28 compounds of Ti, V or Cr, G₀W₀ from r²SCAN with the basis correction and the self-energy's diagonal alone missed 9 measured band gaps by 0.3 eV on average (by 6% in the median) and by 0.9 at worst, and was too wide in 7 and too narrow in 2. It lay from 0.27 eV below to 2.61 eV above the 19 measured optical gaps, which excitons can lower, and differed from them by 32% in the median. Spin–orbit coupling was included in 24 of those tests."}, "notes": ["The quasiparticles' weights and the gaps between the same states are interpolated between the mesh's points, where other states can leak into them, and so are only rough.", "For the gap with spin–orbit coupling, each band edge is moved as the coupling moves it in r²SCAN.", "Excitons absorb light below this gap: by some tens of meV in a covalent semiconductor, by up to several tenths of an eV in an oxide, and by 1 to 4 eV where molecular ions or separate groups, such as NO₂⁻ or VO₄³⁻, hold them.", "Coordinates of k are in the reciprocal axes of the conventional cell."], "caution": "Some of these results are doubtful; see the notes after them.", "structure": {"cell": {"a": 5.679, "c": 8.428}, "sites": [["Pb", "4b", 0, 0.5, 0], ["Zr", "2a", 0, 0, 0.2235], ["Ti", "2a", 0, 0, 0.7208], ["O", "2a", 0, 0, 0.4527], ["O", "2a", 0, 0, 0.9351], ["O", "8c", 0.2427, 0.2427, 0.6829]], "relaxed_in": "r²SCAN", "starting_structure": "an ordered model of a disordered alloy, made by putting other elements into a structure from the Materials Project or the Crystallography Open Database and relaxing it with the learned potential PET-OMat"}, "values": {"band_gap_eV": 3.74, "gap_type": "indirect", "valence_top_at": "zone-boundary point k = (0.5, 0.5, 0)", "conduction_bottom_at": "zone-boundary point k = (0, 0, 1)", "least_direct_gap_eV": 4.2, "least_direct_gap_at": "zone-boundary point k = (0, 0, 1)", "numerical_error_eV": 0.26, "quasiparticle_weight_at_valence_top": 0.77, "quasiparticle_weight_at_conduction_bottom": 0.83, "gap_between_the_same_states_in_r²SCAN_eV": 2.84, "gap_between_the_same_states_with_bare_exchange_eV": null, "band_gap_with_spin_orbit_eV": 3.62, "least_direct_gap_with_spin_orbit_eV": 4.02}, "ground_state": {"method": "r²SCAN", "program": "dft", "energy_above_hull_meV_per_atom": 31, "band_gap_eV": 2.61, "band_gap_with_spin_orbit_eV": 2.55, "magnetic_order": "none"}, "notes_on_the_results": {"notes": ["In r²SCAN the conduction-band bottom is at Γ, where G₀W₀'s band is too near its own bottom to tell which is lower.", "In r²SCAN, G₀W₀'s two edge states come out about 0.2 eV farther apart than r²SCAN's own band edges, either because they are other states or because their levels are interpolated.", "On 27 k-points, with the screening and the empty bands cut off at 100 eV, G₀W₀'s gap is an unconverged 3.19 eV between the final edge states. Extrapolating the mesh, from 16 and 27 points, changes that by +0.05 eV. The DFT code's own correction for the incomplete basis, taken from two further runs on that finer mesh, one without it and one with it and with the program's own choice of bands and screening cutoff, changes it by +0.50 eV. An edge lies between the mesh's points, where the correction is interpolated. The numerical error is about ±0.26 eV, mostly from the basis. The basis's share of that error isn't measured for this crystal, but is taken as 40% of the correction, and at least 0.25 eV.", "An edge lies at a k-point that only the coarser mesh has, so the gap with bare exchange isn't given.", "The compact d levels of Ti converge very slowly with the basis in GW, so where they form a band edge, the gap rests on the DFT code's correction for that basis, and may be off by a few tenths of an eV. Its accuracy isn't established for Ti, where the error may be larger.", "As is usual, this G₀W₀ takes only the self-energy's diagonal, and linearises the quasiparticle equation. The weights Z are from the runs without the basis correction.", "The DFT code gives the quasiparticle levels and their correction for the basis, and our own scripts extrapolate them in k-points and interpolate them onto a denser mesh of k-points.", "The remaining notes are on the crystal's structure and ground state.", "Another structure of this formula, one from the Materials Project in space group P4mm, lies 10 meV per atom below the crystal."]}, "run_times": {"this_property": ["G₀W₀@r²SCAN quasiparticle energies with their ground state, 2 runs (10 atoms, 353 bands, 100 eV screening cutoff): 16 s (16 k-points) and 22 s (3×3×3 k-mesh) on 4 vCPUs (AMD EPYC).", "r²SCAN single point with band energies, 2 runs (10 atoms, 75 k-points): 7 s (bands at 2 k-points) and 8 s (bands at 7 k-points) on 4 vCPUs.", "G₀W₀@r²SCAN quasiparticle energies without the basis correction, with their ground state (10 atoms, 3×3×3 k-mesh, 353 bands, 100 eV screening cutoff): 51 s on 4 vCPUs (Intel Xeon).", "G₀W₀@r²SCAN quasiparticle energies with the basis correction, with their ground state (10 atoms, 3×3×3 k-mesh, 253 bands, 101 eV screening cutoff): 57 s on 4 vCPUs (Intel Xeon).", "r²SCAN+SOC single point with band energies (10 atoms, 75 k-points, with a search for the band edges over many further k-points): 16 s on 16 vCPUs (AMD EPYC).", "Together these used 15 vCPU-minutes."]}}